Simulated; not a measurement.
{"formula": "CaAcAl3O7", "space_group": "P2_1", "property": "band gap under pressure", "method": {"name": "r²SCAN, from cells of slightly less and more volume with the shape and atoms relaxed, at 0 K", "program": "dft", "known_error": "In our tests of r²SCAN on nine mostly stiff crystals without moments, the gap's dE/d ln V was on average 1.0 eV from the measured one and its dE/dP 7 meV per GPa, though a soft crystal's error per GPa can be many times that."}, "notes": ["The slopes leave out spin–orbit coupling, which can change them.", "The remaining notes are on the crystal's structure and ground state.", "The gap in r²SCAN is typically 20 to 30% too narrow, by our tests."], "structure": {"cell": {"a": 5.225, "b": 7.884, "c": 7.857, "beta": 90.77}, "sites": [["Ca", "2a", 0.0192, 0, 0.4167], ["Al", "2a", 0.4602, 0.4755, 0.8783], ["Al", "2a", 0.4641, 0.1889, 0.5935], ["Al", "2a", 0.4984, 0.8309, 0.7563], ["Ac", "2a", 0.0028, 0.6675, 0.0987], ["O", "2a", 0.2039, 0.6846, 0.3966], ["O", "2a", 0.2085, 0.9653, 0.1136], ["O", "2a", 0.3068, 0.6719, 0.846], ["O", "2a", 0.3119, 0.408, 0.0711], ["O", "2a", 0.3157, 0.2289, 0.3964], ["O", "2a", 0.316, -0.0001, 0.6694], ["O", "2a", 0.3232, 0.3435, 0.7248]], "relaxed_in": "r²SCAN", "starting_structure": "a guess, made by putting other elements into another crystal's structure, and relaxing or resizing it with learned potentials"}, "values": {"gap_slope_with_pressure_meV_per_GPa": 23.4, "gap_slope_with_log_volume_eV": -2.7, "least_direct_gap_slope_with_log_volume_eV": -2.39, "hydrostatic_bulk_modulus_GPa": 116}, "ground_state": {"method": "r²SCAN", "program": "dft", "energy_above_hull_meV_per_atom": 3, "band_gap_eV": 4.75, "band_gap_with_spin_orbit_eV": 4.72, "magnetic_order": "none"}, "notes_on_the_results": {"notes": ["With 2% less and more volume (steps of 0.02 in ln V), and the shape and atoms relaxed, the pressure changes by +2.40 and −2.22 GPa, which is a bulk modulus of 116 GPa. Each 1% of volume changes a by 0.39%, b by 0.31% and c by 0.30%, and the angles too.", "The r²SCAN gap changes by +51 meV when squeezed and by −57 meV when stretched, so dE/d ln V is −2.70 eV and dE/dP is 23.4 meV per GPa.", "The least direct gap changes by +44 meV when squeezed and by −51 meV when stretched, so its dE/d ln V is −2.39 eV and its dE/dP is 20.7 meV per GPa."]}, "run_times": {"this_property": ["r²SCAN relaxation in a fixed cell, 7 runs (24 atoms, 126 k-points): from 48 s (4 steps) to 3.1 min (7 steps) on 16 vCPUs, summing to 13 min.", "r²SCAN single point with band energies, 3 runs (24 atoms): from 24 s (24 k-points, bands at 57 k-points) to 28 s (36 k-points, bands at 53 k-points) on 16 vCPUs, summing to 77 s.", "Together these used 3.9 vCPU-hours."]}}